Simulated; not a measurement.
{"formula": "Ag6ReCl12", "space_group": "R-3", "property": "magnetic ground state among collinear orders", "method": {"name": "r²SCAN+rVV10", "program": "dft", "known_error": "On oxides and halides that come out as metals without a U in our tests, it told rightly whether a magnet has a net moment or is an antiferromagnet in 25 of 44, and gave moments to 32 of 38 that have no magnetic order. Its competing phases and elements may have used any of our builds. Put on one zero, their energies agreed within 0.13 meV per atom in nine of ten, but about one magnetic run in fifty ended in another state."}, "notes": ["The moments are spins alone, and a site's is that within a sphere whose radius is about 0.4 of its atom's shortest bond. That holds only a third to three quarters of a 4d or 5d ion's spin.", "A label such as Cl1 counts that element's sites, in the structure's order.", "The values with spin–orbit coupling rest on a further run, with no atom moved and the spins started along c. All the others leave it out.", "The polarisation is averaged over about 0.1 eV.", "Without a U, r²SCAN+rVV10 can turn an insulating oxide or halide with moments into a metal.", "The magnetic orders were compared without spin–orbit coupling, which is strong on Re, and can change which is lowest.", "r²SCAN+rVV10 can give a metal moments that are too large, or that the real one lacks, and can choose the wrong order."], "caution": "Some of these results are doubtful; see the notes after them.", "structure": {"cell": {"a": 11.399, "c": 11.611}, "sites": [["Ag", "18f", 0.0255, 0.2577, 0.6301], ["Re", "3a", 0, 0, 0], ["Cl", "18f", 0.0101, 0.2081, 0.3839], ["Cl", "18f", 0.0323, 0.1809, 0.8849]], "relaxed_in": "r²SCAN+rVV10", "starting_structure": "a calculated one from the Alexandria database"}, "values": {"magnetic_order": "ferromagnetic", "kind_of_order_is_decided_in_this_method": true, "net_moment_μB_per_formula_unit": 1.07, "magnetisation_T": 0.029, "site_moments_μB": {"Ag": -0.09, "Re": 1.36, "Cl1": -0.07}, "spin_polarisation_at_fermi_level_percent": 82, "with_spin_orbit": {"sizes_of_spin_moments_μB": {"Re": 1.31}, "net_spin_moment_μB_per_formula_unit": 1.02}, "without_it_on_the_same_k_points": {"sizes_of_spin_moments_μB": {"Re": 1.37}, "net_spin_moment_μB_per_formula_unit": 1.05}, "list_of_orders": [{"order": "parallel spins", "energy_meV_per_magnetic_atom": 0}, {"order": "spins opposed in 1/3 of the Re–Re pairs at 7.63 Å", "energy_meV_per_magnetic_atom": 21}, {"order": "spins opposed in all of the Re–Re pairs at 7.63 Å", "energy_meV_per_magnetic_atom": 26}, {"order": "spins opposed in half of the Re–Re pairs at 7.63 Å", "energy_meV_per_magnetic_atom": 28}]}, "ground_state": {"method": "r²SCAN+rVV10", "program": "dft", "energy_above_hull_meV_per_atom": 11}, "notes_on_the_results": {"notes": ["By their coarse meshes of k-points, the list's energies can be several meV off.", "This is the lowest state found from 20 collinear starts. The list's distances and energies, per Re, are from rougher runs with fewer k-points, on the structure relaxed from parallel spins. An order that turns over less often, as with two layers up and two down, or unevenly, as with one spin in four, lies closer to parallel spins, at 0 meV per Re in the rougher runs, but isn't counted as the best other state. The list leaves out the state without moments, which lies at +416.", "The ground state's Fermi level lies about 0.3 eV below a gap of about 0.8 eV, with 2 holes between them for every 19 atoms. It isn't a half-metal: the minority spin has a gap of 1.07 eV, but the Fermi level lies 0.08 eV below it."]}}